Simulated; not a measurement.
{"formula": "V3CoN", "space_group": "Cmcm", "property": "Bader charges", "method": {"name": "r²SCAN, with Bader's analysis of the density", "program": "our DFT code", "known_error": "In our tests on over 100 crystals, our DFT code's and VASP's mean charges of an element differed by 0.01 e in the median, and by about 0.3 e at most, in perchlorates, where our DFT code's match a calculation with all the electrons."}, "notes": ["Sites are numbered by element in the order of the structure's list, and are given only where an element's atoms differ by 0.05 e or more.", "A Bader charge is not an oxidation state: in a salt it's usually smaller, and in an alloy it also counts how the atoms share the space.", "Our own script averages the atoms' charges, and gives any maximum of the density on a bond between two like atoms of a non-metal or metalloid to those atoms.", "Electrons between the atoms, as in an electride, count as an atom's unless the density has a maximum there.", "The remaining notes are on the crystal's structure and ground state.", "r²SCAN can give a metal moments that are too large, or that the real one lacks, and can choose the wrong order."], "structure": {"cell": {"a": 2.867, "b": 10.003, "c": 7.713}, "sites": [["V", "4c", 0, 0.0462, 0.25], ["V", "8f", 0, 0.3675, 0.0477], ["Co", "4c", 0, 0.7438, 0.25], ["N", "4a", 0, 0, 0]], "relaxed_in": "r²SCAN", "starting_structure": "a calculated one from the Open Quantum Materials Database"}, "values": {"mean_charges_e": {"V": 1.02, "Co": -1.3, "N": -1.76}, "charges_of_unlike_sites_e": {"V1": 0.94, "V2": 1.06}, "mean_basin_volumes_Å3": {"V": 10.1, "Co": 15.7, "N": 9.5}}, "ground_state": {"method": "r²SCAN", "program": "our DFT code", "energy_above_hull_meV_per_atom": 74, "magnetic_order": "antiferromagnetic"}, "run_times": {"this_property": ["Our DFT code, r²SCAN single point with Bader charges (20 atoms, 450 k-points, spin-polarised): 1.9 min on 16 vCPUs (Intel Xeon)."]}}